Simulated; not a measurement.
{"formula": "ZrTi3Se6", "space_group": "R-3", "property": "electric field gradients and quadrupole couplings", "method": {"name": "r²SCAN", "program": "dft", "known_error": "In our tests on 74 crystals, none a known magnet or with a U, 83 quadrupole couplings lay typically 10% from the measured ones, but small ones can be far off, and in four salts with nearly degenerate d orbitals Fe's Mössbauer splittings were mostly 1.6 to 3 times too large."}, "notes": ["The gradients are for atoms at rest. Vzz is the tensor's principal value of largest size. A coupling is the size of eQVzz/h, for the isotope's tabulated quadrupole moment Q (Stone, IAEA, INDC(NDS)-0833, 2021). A site's number counts its element's sites in the structure's order.", "The remaining notes are on the crystal's structure and ground state.", "Without a U, r²SCAN can turn an insulating sulfide or selenide with moments into a metal, as r²SCAN did GaV₄S₈ in our tests, though most such metals had no gap in HSE06 either.", "r²SCAN can give a metal moments that are too large, or that the real one lacks, and can choose the wrong order."], "caution": "Some of these results are doubtful; see the notes after them.", "structure": {"cell": {"a": 6.36, "c": 18.746}, "sites": [["Zr", "3a", 0, 0, 0], ["Ti", "3b", 0, 0, 0.5], ["Ti", "6c", 0, 0, 0.1637], ["Se", "18f", 0.0019, 0.3405, 0.9145]], "relaxed_in": "r²SCAN", "starting_structure": "a calculated one from the Open Quantum Materials Database"}, "values": {"sites": {"Zr": {"Vzz_1e21_V_per_m2": -9.59, "asymmetry": 0.09, "isotope": "91Zr", "quadrupole_coupling_size_MHz": 40.8, "highest_NQR_line_MHz": 12.2}, "Ti1": {"Vzz_1e21_V_per_m2": -2.86, "asymmetry": 0.18, "Vzz_axis": "at 56° to its shortest bond (to Se)", "isotope": "49Ti", "quadrupole_coupling_size_MHz": 17.1, "highest_NQR_line_MHz": 3.65}, "Ti2": {"Vzz_1e21_V_per_m2": -4.56, "asymmetry": 0.15, "Vzz_axis": "along c", "isotope": "49Ti", "quadrupole_coupling_size_MHz": 27.2, "highest_NQR_line_MHz": 5.82}, "Se": {"Vzz_1e21_V_per_m2": 2.21, "asymmetry": 0.83}}}, "ground_state": {"method": "r²SCAN", "program": "dft", "energy_above_hull_meV_per_atom": 35, "magnetic_order": "antiferromagnetic", "kind_of_order_is_decided_in_this_method": false}, "notes_on_the_results": {"notes": ["At Zr and Se, a coarser mesh of k-points may change the gradient by up to a quarter, or by 0.04 × 10²¹ V/m² where it is small.", "The gradients are those of the magnetic state, whose order, uneven filling of the orbitals or slight distortion can give a site a gradient or an asymmetry that the structure's symmetry forbids. Where it makes a site's atoms differ, the largest is given. Vzz runs from +2.01 to +2.21 at Se. An NQR line leaves out the hyperfine field of that order, which would split it.", "Where the asymmetry is near 1, Vzz's sign and axis say little.", "The remaining notes are on the crystal's structure and ground state.", "The magnetic order is undecided, since the lowest states are too close to rank with confidence.", "In its magnetic order, a distortion shifts atoms by up to 0.04 Å, which is averaged out in the structure that is given."]}, "run_times": {"this_property": ["r²SCAN single point with electric field gradients, 2 runs (20 atoms, spin-polarised): 4.6 min (224 k-points) and 28 min (450 k-points) on 16 vCPUs (AMD EPYC)."]}}